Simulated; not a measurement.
{"material": "amorphous Ta₈₃Al₁₇ oxide", "nominal_atomic_percent": {"Al": 5.11, "O": 69.97, "Ta": 24.92}, "how_its_cells_were_made": "The learned potential PET-MAD-S 1.6 cooled 6 melts of about 100 atoms (starting temperature 4300 to 4400 K) at 94 to 97 K/ps, with its pressure corrected to DFT's, to 45% of their starting temperature, and then to 300 K in a few ps. VASP, in r²SCAN+rVV10 without spin, then relaxed each glass's atoms and volume at 0 K. Springs kept the hot anions from pairing. So fast a quench leaves more disorder than a real glass has, and the composition may really crystallise or unmix.", "cell": "Number 2 of 6. One cell's values scatter about the glass's.", "atoms_in_the_cell": {"Al": 5, "O": 70, "Ta": 25}, "structure": {"method": "A learned potential's quench, last relaxed in r²SCAN+rVV10 by our DFT code.", "cubic_cell_side_angstrom": 11.333, "positions_angstrom": {"Al": [[10.44, 8.03, 4.47], [4.29, 8.38, 7.5], [3.46, 8.42, 2.44], [11.06, 2.24, 2.47], [5.45, 6.54, 0.69]], "O": [[9.93, 7.79, 6.18], [6.15, 10.89, 2.77], [5.07, 8.72, 5.99], [3.87, 6.7, 1.56], [6.45, 9.99, 11.19], [2.59, 8.53, 7.39], [4.15, 7.48, 3.8], [7.71, 1.83, 7.81], [11.24, 8.36, 10.87], [5.68, 3.96, 8.52], [9.98, 0.24, 6.12], [4.57, 6.67, 7.87], [11.33, 9.76, 7.81], [8.09, 4.68, 6.6], [10.42, 9.75, 4.0], [8.69, 10.23, 8.2], [7.53, 3.51, 0.64], [2.36, 3.2, 11.25], [1.13, 9.72, 5.55], [7.57, 2.5, 4.98], [0.14, 7.55, 8.53], [3.18, 0.95, 1.81], [7.2, 11.17, 5.6], [1.87, 6.23, 10.06], [2.88, 8.64, 10.7], [3.42, 9.88, 3.49], [1.81, 8.42, 1.83], [1.19, 5.87, 1.21], [8.52, 3.93, 9.57], [8.6, 9.77, 1.69], [1.26, 3.02, 2.84], [5.29, 7.4, 10.43], [5.4, 5.02, 11.04], [1.38, 0.88, 10.79], [1.11, 3.84, 8.53], [2.1, 0.75, 4.53], [2.4, 5.32, 3.89], [1.25, 3.66, 5.94], [9.53, 7.34, 3.16], [8.45, 0.61, 3.24], [8.94, 7.78, 8.82], [6.85, 8.06, 3.47], [7.26, 5.99, 8.62], [1.06, 1.07, 6.8], [4.91, 0.97, 4.72], [7.97, 5.21, 3.9], [10.2, 5.44, 7.75], [10.66, 5.1, 10.34], [8.99, 5.46, 1.2], [3.94, 11.21, 10.54], [11.06, 0.86, 3.71], [4.73, 9.05, 1.33], [1.34, 6.14, 6.96], [10.15, 10.64, 10.34], [10.77, 1.74, 8.85], [3.75, 4.08, 2.01], [10.75, 0.69, 1.37], [4.87, 2.32, 0.02], [10.04, 2.92, 6.26], [7.35, 7.15, 6.12], [9.69, 3.06, 3.26], [6.99, 7.46, 1.11], [4.94, 9.41, 8.72], [6.05, 2.36, 2.68], [9.33, 2.05, 11.08], [0.71, 7.38, 4.91], [11.1, 3.37, 0.94], [5.29, 5.58, 4.79], [5.99, 5.37, 2.15], [10.56, 5.13, 4.82]], "Ta": [[0.41, 0.05, 5.32], [1.48, 7.6, 0.18], [3.17, 1.38, 0.01], [8.08, 6.45, 2.49], [8.36, 0.21, 6.99], [8.81, 6.64, 7.31], [0.51, 5.58, 8.95], [1.02, 5.36, 5.23], [6.66, 9.46, 1.63], [7.49, 3.68, 8.09], [5.9, 7.44, 4.99], [0.91, 8.21, 6.82], [0.23, 2.65, 7.3], [4.18, 5.61, 3.24], [5.53, 5.83, 9.2], [3.56, 0.32, 3.58], [10.28, 9.08, 9.18], [1.79, 4.11, 1.43], [10.81, 0.99, 10.61], [9.01, 3.82, 4.77], [4.64, 9.41, 10.53], [9.43, 3.97, 0.0], [5.79, 3.51, 1.17], [9.79, 10.9, 2.63], [6.71, 1.08, 4.04]]}}, "density": {"method": "The volume that VASP's r²SCAN+rVV10 gave after the learned potential's quench.", "known_error": "It was 4% from the measured density (root mean square) in 45 oxide glasses and dense films.", "g_per_cm3": 6.59}, "thermal_conductivity": {"method": "Calculated by the harmonic theory of Allen and Feldman, in r²SCAN+rVV10 without spin, by our plane-wave PAW DFT code. That relaxed the cell's atoms again at its volume, to 0.003 eV/Å, and found its force constants by perturbation theory, at 500 eV and Γ. They were interpolated to 4×4×4 wavevectors, with the long-ranged forces of the Born charges. A mode's diffusivity sums its couplings to the others by the heat flux, and we gave that sum's delta function a Gaussian's standard deviation of 1.1 meV, which is four spacings of the lower half of the modes. The modes have Bose–Einstein statistics, and the structure is frozen at every temperature. Anharmonicity, the long free paths of sound waves, any electrons' heat and a film's interfaces are left out.", "known_error": "It usually reads low, and it failed its check on films. For about 55 bulk oxide glasses at room temperature, it gave a median 0.8 of the measured value, and 0.65 to 1.1 for eight in ten. About a quarter of those were measured as diffusivities, which we multiplied by our own heat capacities. For 19 oxide and nitride films the median was 0.8 too, but that range was 0.5 to 1.6, and it predicted the changes between one laboratory's films no better than assuming none. In–Zn and In–Ga–Zn oxides read 0.45 to 0.75, and no oxide of Hf or Zr could be checked. Other temperatures are nearly unchecked, and the cold values can be much lower still, as Si₃N₄'s was at 100 K.", "at_300_k_w_per_m_k": 0.607, "along_x_y_and_z_at_300_k_w_per_m_k": [0.588, 0.637, 0.597], "by_temperature_w_per_m_k": {"100 K": 0.324, "150 K": 0.433, "200 K": 0.509, "250 K": 0.565, "300 K": 0.607, "400 K": 0.663, "500 K": 0.697, "600 K": 0.718}}, "dielectric_response": {"method": "Perturbation theory in r²SCAN+rVV10 by our DFT code, on a shifted 2×2×2 mesh, with the ions' part from the harmonic modes at Γ. One soft mode can dominate that part in a cell.", "known_error": "These weren't themselves checked against measurements. In 356 oxide cells both constants were a median 2% above those of a method in VASP, whose static constant erred by about 25% against measured oxides. That one was 1.6 to 1.8 times too high for five of nine films with much La or Zr, and only 0.4 to 0.6 of the four highest measured constants, those of Nb₂O₅, SrTa₂O₆, LaLuO₃ and a bismuth borate.", "electronic_dielectric_constant": 3.78, "static_dielectric_constant": 16.4, "mean_born_charges_e": {"Al": 3.12, "O": -2.31, "Ta": 5.86}}, "run_times": ["r²SCAN+rVV10 relaxation, perturbation theory with a field and Allen–Feldman sums in our DFT code (100 atoms): 590 s on 16 vCPUs (AMD EPYC)."]}